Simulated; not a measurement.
{"property": "core-level binding energies and their shifts (XPS)", "surface": "α-cristobalite SiO₂(101) with 2.4 OSiMe₃ and 2.4 OH per nm²", "species": "acetone (acetone), after a reaction on the surface. It has become C4H9O (with CH3 from the slab, bonded to the surface's Si). Within the slab 1 Si–C bond opened.", "structure_from": "r²SCAN+rVV10 in our DFT code relaxed it, after a search with a learned potential. That search was for the whole adsorbate and met this product on the way, so other products may lie lower, and the barrier to it wasn't calculated. In that functional it lies at -1.80 eV from the clean slab and the free adsorbate.", "series": ["Core levels of the products of the adsorption of aldehydes and ketones on α-cristobalite SiO₂(101) with 2.4 OSiMe₃ and 2.4 OH per nm², changing the groups on the carbonyl", "Core levels of the products of the adsorption of acetone on the metals, nitrides and oxides that meet in selective deposition, changing the surface"], "slab": "The slab was cut from the bulk crystal, with two sheets of tetrahedra. Its lowest layers are held at the bulk's places, and their cut bonds are capped with H. Its top was annealed with the learned potential PET-MAD-S 1.6, and r²SCAN+rVV10 then chose among several forms. SiMe₃ took the place of H in half of the silanols. Here its cell has 65 O, 36 Si, 54 H and 15 C in all, on 1.63 nm², which makes 0.61 of the added species per nm². The groups are crowded, and this is one of several ways to place them.", "definition": "A binding energy is the energy that takes one electron out of that atom's core shell, with the other electrons relaxed and the nuclei held, as in the main line of an X-ray photoelectron spectrum (XPS). It counts from the clean face's vacuum level, with the substrate's own lines held where they are on the clean face, as spectra are aligned in practice. A measured spectrum counts from the sample's Fermi level, and so lies several eV lower, so it's the distances between the lines here, the substrate's included, that compare with one. A shift is this line less the other, so that a positive one is a higher binding energy. Its initial-state part is the change in the depth of the shell's Kohn–Sham level without a hole, and its final-state part is the rest, which is negative where the hole is better screened. Satellites, multiplets and vibrations are left out.", "method": "Plane-wave PAW DFT in VASP 6.6.1, in r²SCAN, HSE06 and PBEsol, all on that one structure, with a cutoff of 450 eV, real-space projectors, Gaussian smearing of 0.05 eV, the Γ point, and the Coulomb kernel cut off across the vacuum. The PAW files are O, Si_GW, H and C. Each energy is the difference of two self-consistent total energies, with and without the hole (ΔSCF). The hole is spherical and has no spin, and the rest of the core is frozen. The runs have no spin. The electron leaves the slab. Our own classical correction turns the thin slab, with a hole in every cell, into a thick solid with one hole. It treats the hole as a charge in a layered dielectric (after Komsa and Pasquarello, Phys. Rev. Lett. 110, 095505, 2013), whose permittivity is the slab's own answer to a field in r²SCAN. With a hole the bands' fillings are held, with few or no empty bands, so VASP's warnings of too few bands and of their order are expected. The energy is minimised until a step gains under 3 meV, or for at most 16 steps (twice, if those still gain over 30), in PBEsol from the ground state's orbitals, and then in each other functional from the last one's. That aims at the state which grows out of the ground state, though where the hole pulls an empty level down, electrons can drift into it. Charges are Bader's, from critic2, and count the hole's own. They're only a rough guide to a shift, since a hole makes its atom's basin swell, and the border between two atoms of one element moves easily. So a species' gain of Bader electrons overstates what the hole draws from the slab, most of all where its atom is bonded to the surface. A bond here is a distance within about 0.4 Å of the sum of two covalent radii.", "scale": "The calculation gives only differences, so each functional is made to match one measured line of each element, which no shift depends on: O 1s at 539.9 eV in H2O gas (as given by Ozaki et al., 2016); C 1s at 290.84 eV in CH4 gas (as given by Wang and Chong, 2025); Si 2p3/2 at 107.1 eV in SiH4 gas (our estimate from the 107.3 eV that Ozaki et al., 2016 give for Si 2p, which we take for the doublet's centre).", "known_errors": "Our lab check was on OH, water and small molecules on oxides, half of them on TiO₂. r²SCAN missed 14 measured shifts between two lines of one element in one sample by 0.30 eV on average, or 11% of their mean size (HSE06 by 0.31 eV and PBEsol by 0.29 eV), and by 1.1 at most, and had the right sign in 14 of the 14 of 0.2 eV or more. It missed 4 distances between lines of unlike elements by 0.34 eV on average, or 0.16% (HSE06 by 0.26 eV and PBEsol by 0.53 eV), and by 0.5 at most. That met our own marks. It had no case like this one, with such a species on this sort of substrate, so these values' errors may be larger. On the molecules by which we chose the PAW files, r²SCAN's shifts differed on average from those of all-electron PySCF, whose whole core relaxes, by 0.03 eV for O (2%; 8 molecules; 0.05 eV in the final-state part alone), 0.05 eV for C (1%; 10 molecules; 0.03 eV in the final-state part alone) and 0.18 eV for Si (7%; 6 molecules; 0.11 eV in the final-state part alone). In tests on a few insulators and semiconductors, a line moved by 0.03 eV on average and 0.16 at most with the holes twice as far apart, at the same coverage (21 holes, in PBEsol); by 0.03 eV on average and 0.10 at most with a thicker slab (9 holes, in PBEsol); by 0.01 eV on average and 0.08 at most with a finer k-mesh (15 holes, in PBEsol); by 0.03 eV on average and 0.13 at most with a cutoff of 600 eV and exact projectors (9 holes, in r²SCAN). Between our thin slabs of one compound, the distance of the substrate's own lines from each other varies by up to about 0.4 eV (0.7 in SrTiO₃). No shift of a surface species from a free molecule was checked against measurements, and such a one also has the error of the face's vacuum level. The lines are for this coverage, and include the field of the species in the other cells. In three PBEsol tests outside metals, a quarter of the coverage moved a line by 0.14 to 0.37 eV, or 14 to 27% of the species' change to the vacuum level. A line also depends on its structure: bonds 0.02 Å shorter moved one molecule's Hf 4f by 0.22 eV.", "substrate": {"about": "Its own lines are of a hole on one atom near the clean slab's middle, which is only 7 Å under its outermost atoms, moved by their initial-state shifts to the mean of that element's atoms there.", "binding_energy_eV": {"Si 2p3/2": {"r²SCAN": 107.84, "HSE06": 107.87, "PBEsol": 107.58}, "O 1s": {"r²SCAN": 537.27, "HSE06": 537.23, "PBEsol": 537.22}}, "electronic_permittivity_in_the_slab's_middle_in_r²SCAN": 2.2, "change_of_the_vacuum_level_from_the_clean_face's_in_r²SCAN_eV": 0.11}, "lines": [{"line": "O 1s", "atom": "O1", "which_is": "O in C3H6O, bonded to C, and to Si of the surface", "atoms_like_it_with_itself": 1, "bond_lengths_ang": {"C": [1.44], "surface Si": [1.63]}, "height_over_the_clean_face's_outermost_heavy_atom_ang": -0.6, "binding_energy_eV": {"r²SCAN": 536.27, "HSE06": 536.22, "PBEsol": 536.34}, "shifts": [{"from": "the substrate's own line", "eV": {"r²SCAN": -0.99, "HSE06": -1.0, "PBEsol": -0.88}, "initial-state_part_in_r²SCAN_eV": -0.76, "final-state_part_in_r²SCAN_eV": -0.23}, {"from": "free acetone's O bonded to C", "eV": {"r²SCAN": -1.51, "HSE06": -1.57, "PBEsol": -1.55}, "initial-state_part_in_r²SCAN_eV": -0.34, "final-state_part_in_r²SCAN_eV": -1.17}], "in_r²SCAN": {"bader_charge_without_and_with_the_hole_e": [-1.41, -0.8], "species'_gain_of_bader_electrons_with_the_hole": 0.33, "correction_for_the_hole's_images_already_included_eV": 2.21}}, {"line": "C 1s", "atom": "C2", "which_is": "C in C3H6O, bonded to O and 2 C, and to C of the surface", "atoms_like_it_with_itself": 1, "bond_lengths_ang": {"O": [1.44], "C": [1.52, 1.52], "surface C": [1.52]}, "height_over_the_clean_face's_outermost_heavy_atom_ang": -0.8, "binding_energy_eV": {"r²SCAN": 291.21, "HSE06": 291.27, "PBEsol": 291.23}, "shifts": [{"from": "free acetone's C bonded to O and 2 C", "eV": {"r²SCAN": -2.49, "HSE06": -2.57, "PBEsol": -2.47}, "initial-state_part_in_r²SCAN_eV": -0.99, "final-state_part_in_r²SCAN_eV": -1.5}], "in_r²SCAN": {"bader_charge_without_and_with_the_hole_e": [0.54, -0.54], "species'_gain_of_bader_electrons_with_the_hole": 0.64, "correction_for_the_hole's_images_already_included_eV": 2.22}}, {"line": "C 1s", "atom": "C3", "which_is": "C in C3H6O, bonded to 3 H and C", "atoms_like_it_with_itself": 2, "bond_lengths_ang": {"H": [1.09, 1.09, 1.09], "C": [1.52]}, "height_over_the_clean_face's_outermost_heavy_atom_ang": -1.2, "binding_energy_eV": {"r²SCAN": 289.17, "HSE06": 289.18, "PBEsol": 289.14}, "shifts": [{"from": "free acetone's C bonded to 3 H and C", "eV": {"r²SCAN": -1.95, "HSE06": -1.99, "PBEsol": -2.0}, "initial-state_part_in_r²SCAN_eV": -0.83, "final-state_part_in_r²SCAN_eV": -1.12}], "in_r²SCAN": {"bader_charge_without_and_with_the_hole_e": [0.01, -1.12], "species'_gain_of_bader_electrons_with_the_hole": 0.23, "correction_for_the_hole's_images_already_included_eV": 2.19}}, {"line": "Si 2p3/2", "atom": "Si4", "which_is": "surface Si bonded to O and 2 C, and to O of the species", "atoms_like_it_with_itself": 1, "bond_lengths_ang": {"O": [1.67], "C": [1.85, 1.86], "species O": [1.63]}, "height_over_the_clean_face's_outermost_heavy_atom_ang": -1.3, "binding_energy_eV": {"r²SCAN": 106.07, "HSE06": 106.09, "PBEsol": 105.96}, "shifts": [{"from": "the substrate's own line", "eV": {"r²SCAN": -1.77, "HSE06": -1.78, "PBEsol": -1.62}, "initial-state_part_in_r²SCAN_eV": -1.55, "final-state_part_in_r²SCAN_eV": -0.22}], "in_r²SCAN": {"bader_charge_without_and_with_the_hole_e": [3.01, 2.6], "correction_for_the_hole's_images_already_included_eV": 2.19}}, {"line": "C 1s", "atom": "C5", "which_is": "surface C bonded to 3 H, and to C of the species", "atoms_like_it_with_itself": 1, "bond_lengths_ang": {"H": [1.09, 1.09, 1.09], "species C": [1.52]}, "height_over_the_clean_face's_outermost_heavy_atom_ang": -1.8, "binding_energy_eV": {"r²SCAN": 288.96, "HSE06": 288.96, "PBEsol": 288.91}, "in_r²SCAN": {"bader_charge_without_and_with_the_hole_e": [-0.03, -1.14], "correction_for_the_hole's_images_already_included_eV": 2.16}}], "agreement_of_the_functionals": {"shifts_whose_sign_they_agree_on": 5, "shifts_whose_sign_they_disagree_on": 0, "their_mean_span": "0.10 eV, or 6% of the shifts' mean size"}, "clean_face's_top_atoms'_binding_energies_in_r²SCAN_eV": ["C bonded to 3 H and Si, 0.0 Å deep: 289.00", "Si bonded to O and 3 C, 1.4 Å deep: 105.70", "O bonded to H and Si, 3.3 Å deep: 537.76", "Si bonded to 4 O, 4.9 Å deep: 107.86", "O bonded to 2 Si, 2.7 Å deep: 536.72", "C bonded to 3 H and Si, 0.8 Å deep: 288.84", "C bonded to 3 H and Si, 1.9 Å deep: 288.60", "Si bonded to 4 O, 4.3 Å deep: 107.73"], "structure": {"about": "In Å, with z along the outward normal. The atoms with lines are numbered, and the rest of the species and the slab's nearest atoms follow.", "cell_ang": [[12.857, 0.0, 0.0], [-2.052, 12.692, 0.0], [0.0, 0.0, 23.0]], "atoms": ["O1 0.00 0.00 0.00", "C2 1.35 0.46 -0.17", "C3 1.37 1.93 -0.58", "Si4 -1.45 0.10 -0.73", "C5 2.05 -0.42 -1.19", "C 2.00 0.30 1.20", "H 0.77 2.53 0.10", "H 2.40 2.30 -0.56", "H 0.99 2.07 -1.60", "H 3.06 0.59 1.16", "H 1.94 -0.74 1.52", "H 1.50 0.92 1.94", "H 1.57 -0.34 -2.17", "H 3.09 -0.11 -1.31", "H 2.03 -1.46 -0.87", "O -1.51 -0.75 -2.17", "C -2.62 -0.78 0.39", "C -1.91 1.86 -1.15", "H -1.24 2.29 -1.89", "H 3.40 2.73 -2.72", "H -2.25 -1.79 0.56", "H -2.92 1.89 -1.57", "H -3.61 -0.86 -0.07", "H -1.89 2.50 -0.26", "H -2.72 -0.29 1.36", "H 4.95 2.16 -0.53", "H 0.05 -2.53 0.38", "H 3.04 -2.98 0.55", "O 3.82 1.87 -2.82", "H 3.07 4.70 0.58", "O 0.99 2.98 -4.25", "O -0.02 0.59 -3.80", "H -0.30 -2.61 -1.33", "Si -1.35 -0.32 -3.70", "H 4.99 3.82 -1.13", "C 5.44 3.13 -0.42"]}, "run_times": ["the ground state of a slab in VASP, in PBEsol and then r²SCAN and then HSE06, with its answer to a field (170 atoms): 1,735 s on 16 vCPUs (AMD EPYC).", "a core hole of a slab in VASP, in PBEsol and then r²SCAN and then HSE06, 5 runs (170 atoms): 925 to 1,498 s each on 16 vCPUs (AMD EPYC, Intel Xeon)."]}